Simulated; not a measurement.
{"formula": "La6Rh2Sn", "space_group": "C2/m", "property": "orbital make-up of the electronic states", "method": {"name": "r²SCAN, with Löwdin's projections of the states", "program": "our DFT code", "known_error": "In our tests on 61 crystals, our DFT code and VASP agreed within 0.05 eV on a centre and 1 point on a share nine times in ten, but another choice of orbitals often changes a share by 10 to 60% of itself, and typically moves a centre by 0.1 eV, or by 0.3 for an early metal's d and 0.7 for a metal's p."}, "notes": ["Our DFT code projects the states on free atoms' orbitals, made orthogonal by Löwdin's method, and our own script averages over energy, so counts and shares are approximate.", "A shell's centre is the mean energy of the middle 80% of its filled states, over all its element's atoms, and its marks are the means around their 10% and 90% points. Its count includes its share of the bonds, so a formally empty shell has one too.", "Energies are from the Fermi level, and states are counted down to −12 eV, or −17 for La 5d, Sn 5s and Sn 5p. A shell may have gaps between its marks, so its centre is a mean and needn't be a level. Weight in a distant band can pull a mark far out, and the centre too.", "Densities of states are of both spins, and are converged to about 5%, except beside narrow peaks and in dips. Those at the Fermi level are averaged over about 0.1 eV, so beside a steep edge they take in its tail.", "The rest of the states lies in shells that aren't named, such as most elements' outer s, or in no orbital, as between the atoms. Most metals' empty p shells aren't projected on, so their neighbours' counts and shares take in part of that weight.", "The d shell of La is wide enough to take in part of the neighbours' states, so its weight in the filled states and at the Fermi level can be too high.", "The f shell of La is empty in the free atom, so its count is mixed in from other states, and its weight in the filled states and at the Fermi level depends much on the projection.", "These states are calculated without spin–orbit coupling, which would split Sn 5p."], "values": {"filled_shells": {"La 5d": {"electrons_per_atom": 2.2, "centre_eV": -1.65, "lower_mark_eV": -3.5, "upper_mark_eV": -0.3}, "La 4f": {"electrons_per_atom": 0.2, "centre_eV": -1.56, "lower_mark_eV": -3.2, "upper_mark_eV": -0.2}, "Rh 4d": {"electrons_per_atom": 8.2, "centre_eV": -2.75, "lower_mark_eV": -3.4, "upper_mark_eV": -1.8}, "Sn 5s": {"electrons_per_atom": 1.4, "centre_eV": -7.06, "lower_mark_eV": -7.2, "upper_mark_eV": -6.4}, "Sn 5p": {"electrons_per_atom": 2.9, "centre_eV": -1.74, "lower_mark_eV": -2.7, "upper_mark_eV": -0.8}}, "states_at_the_fermi_level_per_eV_per_atom": 0.84, "mean_states_per_eV_per_atom_in_ranges_from_the_fermi_level": {"−1.5 to 0 eV": 0.76, "−0.3 to 0 eV": 0.83, "0 to 0.3 eV": 0.88, "0 to 1.5 eV": 1.12}, "shares_at_the_fermi_level_percent": {"La 5d": 69, "La 4f": 9, "Rh 4d": 6, "Sn 5p": 4, "the rest": 13}, "states_at_the_fermi_level_per_eV_per_atom_of_its_element": {"La 5d": 0.86, "La 4f": 0.11, "Rh 4d": 0.21, "Sn 5s": 0.018, "Sn 5p": 0.29}}, "structure": {"cell": {"a": 11.052, "b": 5.155, "c": 9.402, "beta": 95.9}, "sites": [["La", "4i", 0.0846, 0, 0.3608], ["La", "4i", 0.3023, 0, 0.888], ["La", "4i", 0.3956, 0, 0.3334], ["Rh", "4i", 0.2589, 0, 0.6187], ["Sn", "2a", 0, 0, 0]], "relaxed_in": "r²SCAN", "starting_structure": "a calculated one from the Alexandria database"}, "ground_state": {"method": "r²SCAN", "program": "our DFT code", "energy_above_hull_meV_per_atom": 90, "magnetic_order": "none"}, "notes_on_the_results": {"notes": ["Within 1.5 eV of the Fermi level the density of states, per eV and atom and averaged over about 0.1 eV, is highest (1.73) at the upper end of that range. Within 1.5 eV of the Fermi level it is lowest (0.36) at −1.10 eV."]}, "run_times": {"this_property": ["Our DFT code, r²SCAN single point with density of states (9 atoms, 256 k-points, 1,372-point k-mesh for the density of states): 77 s on 16 vCPUs (Intel Xeon)."]}}